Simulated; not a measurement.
{"formula": "Ba2ScIrO6", "space_group": "Fm-3m", "property": "plasma frequency and Fermi velocity", "method": {"name": "r²SCAN", "program": "The DFT code and BoltzTraP2 26.3.1", "known_error": "In our tests on 28 metals, its plasma frequencies missed the measured ones by 13% in the median and were mostly too high, most of all in the magnets Fe and FeSn, at 1.7 and 2.6 times the measured."}, "notes": ["BoltzTraP2 interpolated the bands from 145 irreducible k-points. The sums over the Fermi surface are at 300 K, without spin–orbit coupling. The plasma frequency is Drude's, unscreened. All electrons are taken to have one mean free path λ, which isn't calculated. Correlations that make electrons heavier are left out.", "These are the figures of the magnetic order that is given, and can change much with that order.", "The remaining notes are on the crystal's structure and ground state.", "Without a U, r²SCAN can turn an insulating oxide or halide with moments into a metal.", "The magnetic orders were compared without spin–orbit coupling, which is strong on Ir, and can change which is lowest.", "r²SCAN can give a metal moments that are too large, or that the real one lacks, and can choose the wrong order."], "caution": "The crystal's structure or ground state is in some doubt; see the notes after the results.", "structure": {"cell": {"a": 8.145}, "sites": [["Ba", "8c", 0.25, 0.25, 0.25], ["Sc", "4a", 0, 0, 0], ["Ir", "4b", 0.5, 0.5, 0.5], ["O", "24e", 0.2577, 0, 0]], "relaxed_in": "r²SCAN", "starting_structure": "a calculated one from the Materials Project"}, "values": {"plasma_frequency_eV": 1.98, "rms_fermi_velocity_1e5_m_per_s": 2.61, "resistivity_times_mean_free_path_1e-16_ohm_m2": 35.5, "spin_polarisation_of_current_percent": -100}, "ground_state": {"method": "r²SCAN", "program": "dft", "energy_above_hull_meV_per_atom": 0, "magnetic_order": "ferromagnetic"}, "notes_on_the_results": {"notes": ["The mean plasma frequency is 0.00 eV for the majority spin and 1.98 eV for the minority spin, which add in squares. In these sums the two spins have 0.00 and 0.30 states per eV and atom. With one relaxation time, the current's spin polarisation is 100%, in favour of the minority spin.", "The remaining notes are on the crystal's structure and ground state.", "The Ir ions lie on a symmetry axis and, by a rough count from the net moment, may have their d level partly filled. Uniform strains that split it led to no clearly lower state, but no run started from a Jahn–Teller distortion that alternates from ion to ion. So r²SCAN could have missed a gap that needs such a distortion, or an order of the orbitals or charges.", "By the formula's charges, its Ir has four 5d electrons, and in an octahedron spin–orbit coupling usually leaves such an ion with no moment (J = 0). So the real crystal may well have no moments on Ir, and no order of them. In our tests K₂OsBr₆ and Ba₂YIrO₆ kept their moments even with the coupling, though both are really non-magnetic (Warzanowski et al., doi:10.1103/PhysRevB.108.125120, 2023; and Hammerath et al., arXiv:1707.06027, 2017)."]}, "run_times": {"this_property": ["r²SCAN single point with band energies, 5 runs (10 atoms, 1,024 k-points, spin-polarised): from 9 s (bands at 29 k-points) to 21 s (bands at 320 k-points) on 16 vCPUs (AMD EPYC), summing to 72 s.", "BoltzTraP2, band interpolation and Boltzmann transport, 3 runs (10 atoms, 5 bands): from 4 s (29 irreducible k-points) to 4 s (145 irreducible k-points) on 4 vCPUs (AMD EPYC), summing to 12 s.", "Together these used 20 vCPU-minutes."]}}